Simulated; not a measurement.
{"formula": "Tl2CeP2S7", "space_group": "P2_1/c", "property": "a calculation that gave no result", "of": "an insulator's band gap by Slater's half-occupation idea, a semilocal stand-in for GW", "method": {"name": "the DFT-1/2 method, starting from the crystal as relaxed in r²SCAN+rVV10", "program": "VASP 6.6.1", "in_general": "Ferreira, Marques and Teles's method (2008) adds to PBEsol the change in an atom's potential on losing half an electron, cut off to give the widest gap. It is self-consistent, without spin–orbit coupling. Against Tran and Blaha's measured gaps (2017), ours average 0.3 eV too wide for 32 semiconductors (at worst 1.0), and too narrow for five wide-gap oxides (0.5), seven wide-gap halides (1.0), and copper(I) oxide and halides (0.9). Quantum ESPRESSO 7.5's atomic code gives that change in the potential, and VASP the levels. Our own scripts trim the change, add it to the PAW data, choose the shells and radii, and find the band edges."}, "notes": ["Its times may leave out other runs that it had begun."], "structure": {"cell": {"a": 9.219, "b": 6.714, "c": 20.46, "beta": 107.95}, "sites": [["Tl", "4e", 0.1782, 0.0152, 0.3145], ["Tl", "4e", 0.2465, 0.5153, 0.4907], ["Ce", "4e", 0.3373, 0.0277, 0.6514], ["P", "4e", 0.034, 0.0074, 0.453], ["P", "4e", 0.4312, 0.5121, 0.334], ["S", "4e", 0.0494, 0.2445, 0.6005], ["S", "4e", 0.0734, 0.7484, 0.0997], ["S", "4e", 0.2178, 0.0003, 0.7661], ["S", "4e", 0.2622, 0.0229, 0.4885], ["S", "4e", 0.4111, 0.0577, 0.2175], ["S", "4e", 0.4486, 0.7458, 0.3994], ["S", "4e", 0.4758, 0.2376, 0.8935]], "relaxed_in": "r²SCAN+rVV10", "starting_structure": "a measured one from the Crystallography Open Database"}, "notes_on_the_results": {"notes": ["It was stopped before it finished."]}, "run_times": {"this_calculation": ["VASP, PBEsol-1/2 ground state and band-edge search, with the coarser runs that choose the correction, unfinished (48 atoms, 18 k-points, spin-polarised): 13 h on 60 vCPUs (AMD EPYC)."]}}